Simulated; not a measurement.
{"formula": "Y2CuGe4", "space_group": "Amm2", "property": "optical response and colour of a metal", "method": {"name": "r²SCAN", "program": "dft", "known_error": "In our tests on 21 metals, its reflectance near 633 nm missed the measured one by 4 percentage points in the median, but by 19 to 28 in copper, TiN and AuAl₂, and in an earlier test by 38 in VN."}, "notes": ["The spectrum is that of independent particles, without local fields or spin–orbit coupling. The free electrons' damping isn't calculated, but taken as 0.1 eV. The transitions between bands are smeared by 0.1 eV, and their lifetimes, which would smooth peaks and dips, are left out.", "A reflectance is a flat surface's at normal incidence, and the colour is that of its mirror reflection in daylight. They and ε are means over polarisations. The film is free-standing and has that mean ε, and the sunlight is AM1.5G. The sphere is far smaller than the wavelength, and a value for a range is a mean over photon energy.", "The lowest plasmon is taken as the first energy at which ε₁ rises through zero with an ε₂ under 2, or under 5 if that zero is sharp. The strongest peak of energy loss can lie far higher. Over 8 eV ε₁ often grazes zero, so the plasmon can be many eV wide, and another zero could have counted. Its energy hasn't been tested against measurement."], "values": {"unscreened_plasma_energy_of_free_electrons_eV": 4.02, "least_unscreened_plasma_energy_over_polarisations_eV": 2.36, "polarisation_of_plasmon_and_onset": "along a", "lowest_plasmon_eV": 15.31, "interband_onset_eV": null, "reflectance_percent": {"450 nm": 52, "550 nm": 56, "633 nm": 57, "650 nm": 57}, "permittivity_at_633_nm": {"ε1": -1.1, "ε2": 23}, "interband_ε2": {"0.5 eV": 51, "0.75 eV": 37, "1 eV": 28, "1.25 eV": 29, "1.5 eV": 28, "2 eV": 22, "3 eV": 15, "5 eV": 9.9}, "plasmonic_quality_−ε1/ε2_at_633_nm": 0.05, "colour_CIELAB": {"L*": 79, "a*": -1, "b*": 4, "C*": 4}, "sunlight_absorbed_by_an_opaque_piece_percent": 43, "daylight_through_a_10_nm_film_percent": 22, "width_of_hyperbolic_range_eV": 0.0, "absorption_of_a_small_sphere_in_water_um2_per_um3": {"400 to 700 nm": 14, "700 to 1350 nm": 4.6}, "mean_interband_ε2_from_800_to_2500_nm": 33}, "structure": {"cell": {"a": 3.977, "b": 4.067, "c": 16.971}, "sites": [["Y", "2a", 0, 0, 0], ["Y", "2b", 0.5, 0, 0.2111], ["Cu", "2a", 0, 0, 0.7835], ["Ge", "2a", 0, 0, 0.3644], ["Ge", "2a", 0, 0, 0.6459], ["Ge", "2b", 0.5, 0, 0.557], ["Ge", "2b", 0.5, 0, 0.8644]], "relaxed_in": "r²SCAN", "starting_structure": "a calculated one, made by putting other elements into a structure from the Materials Project or the Crystallography Open Database and relaxing it with the learned potential PET-OMat"}, "ground_state": {"method": "r²SCAN", "program": "dft", "energy_above_hull_meV_per_atom": 22, "magnetic_order": "none"}, "notes_on_the_results": {"notes": ["The free electrons' plasma energy is 4.02 eV (4.8 along a, 4.5 along b and 2.4 along c). The plasmon is given for light polarised along a, where the crystal conducts best. That polarisation's ε₁ first rises through zero at 1.07 eV, but with an ε₂ of 29 that is too damped to count as a plasmon. The lowest zero that is sharp, or has little loss, is the plasmon at 15.31 eV.", "For light polarised along a, the ε₂ of the transitions between bands is already over 1 at 0.3 eV, the lowest energy that is looked at, so no onset is given. A clear window, in which it stays under 1 just above the plasmon, is looked for only where the plasmon lies under 5 eV.", "At 633 nm, by axis, ε is −9.5 + 30i along a, −4.4 + 20i along b and 11 + 19i along c. Depending on the polarisation, it reflects 66% along a, 58% along b and 48% along c, a contrast of 18 points.", "The absorption of a small sphere of it in water has no strong, clear peak between 0.5 and 5 eV, but rises to 54 μm² per μm³ by 5 eV. The sphere's plasmon needs ε₁ near −3.5 and a small ε₂.", "From 1.13 eV to 3.61 eV, ε₁ is negative for one polarisation and positive for another, and that is the widest of several such stretches. But to count as hyperbolic it has to be larger in size than ε₂ in both, and no such range is 0.05 eV wide. Within that stretch it comes nearest at 2.08 eV, where ε is −9.4 + 23i along a, −2.7 + 19i along b and 10 + 20i along c."]}, "run_times": {"this_property": ["r²SCAN single point with independent-particle optics (7 atoms, 448 k-points, 224-point k-mesh for the optics, 100 bands, k·p interpolation between the k-points): 92 s on 4 vCPUs (AMD EPYC)."]}}